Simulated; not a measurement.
{"formula": "In", "space_group": "I4_1/acd", "property": "relaxed structure and formation energy", "method": {"name": "r²SCAN", "program": "dft", "known_error": "On elements in our tests, it missed measured volumes by 1.5% on average. Its competing phases and elements may have used any of our builds. Put on one zero, their energies agreed within 0.13 meV per atom in nine of ten, but about one magnetic run in fifty ended in another state."}, "notes": ["A learned potential took the relaxation's first steps, and DFT finished it. No distortion of lower symmetry was looked for, except any that an order of spins or orbitals brings, so the crystal may be unstable against one.", "The hull is built from a list of measured and predicted phases of these elements, in the same method. Most of those were relaxed by a learned potential and then loosely by DFT, which in a few left the potential's cell as it was.", "The states at the Fermi level are averaged over about 0.1 eV."], "values": {"formation_energy_eV_per_atom": 0.027, "cohesive_energy_eV_per_atom": 2.37, "band_gap_eV": 0.0, "states_at_fermi_level_per_eV_per_atom": 0.45, "unenhanced_sommerfeld_coefficient_mJ_per_K2_per_mol_of_atoms": 1.05, "density_g_per_cm3": 6.99, "volume_Å3_per_atom": 27.28, "magnetic_order": "none", "dimensions_of_bonding": 3, "is_polar": false, "nearest_neighbours_Å": {"In–In": 3.04}, "neighbours": {"In": "7 In (2 at 3.04, 4 at 3.15 and 1 at 3.19 Å)"}}, "measured": ["Measured on In (I4/mmm): Sommerfeld coefficient 1.672 mJ/(K²·mol of atoms).", "Measured on In (I4/mmm): Sommerfeld coefficient 1.69 mJ/(K² mol of atoms) (from the heat capacity).", "Measured on In (I4/mmm): Sommerfeld coefficient 1.67 mJ/(K²·mol of atoms).", "Measured on In (I4/mmm): band gap 0 eV (a metal, no gap).", "Measured on In (I4/mmm): cohesive energy 57 kcal/mol (0 K, heat of sublimation).", "Measured on In (tetragonal, I4/mmm): cohesive energy 2.52 eV per atom.", "Measured on In (distorted fcc, I4/mmm): density 7.3 g/cm³.", "Measured on In (I4/mmm): density 7.286 g/cm³ (298 K).", "Measured on In (tetragonal, I4/mmm): density 7.286 g/cm³.", "Measured on In (I4/mmm): volume 26.14 Å³/atom (diffraction).", "Measured on In (I4/mmm): volume 25.49 Å³/atom (diffraction)."], "structure": {"origin_choice": 2, "cell": {"a": 6.101, "c": 11.726}, "sites": [["In", "16f", 0.1849, 0.4349, 0.125]], "relaxed_in": "r²SCAN", "before_relaxation": {"source": "a calculated one from the Alexandria database", "space_group": "I4_1/acd", "origin_choice": 2, "cell": {"a": 6.166, "c": 11.926}, "sites": [["In", "16f", 0.1809, 0.4309, 0.125]]}}, "notes_on_the_results": {"notes": ["The formation energy is relative to tetragonal In.", "Another structure of this formula, a measured one (COD 2100456) in space group I4/mmm, lies 27 meV per atom below the crystal. That structure has a formation energy of 0.000 eV per atom and 26.2 Å³ per atom, and is listed with 1 atom in its primitive cell. On its own mesh of k-points, that structure's gap is zero in r²SCAN.", "No moments survive from a start with parallel spins."]}, "run_times": {"relaxation_and_ground_state": ["The learned potential PET-MAD, first guess at the structure, which DFT may not use (8 atoms): 11 s on 4 vCPUs (AMD EPYC).", "r²SCAN single point, 2 runs (8 atoms): 11 s (75 k-points, spin-polarised) and 20 s (432 k-points) on 4 vCPUs (Intel Xeon).", "r²SCAN relaxation (8 atoms, 200 k-points, 4 steps): 13 s on 4 vCPUs (Intel Xeon).", "r²SCAN single point with band energies (8 atoms, 200 k-points, bands at 112 k-points): 19 s on 16 vCPUs (Intel Xeon).", "Together these used 8.7 vCPU-minutes."]}}